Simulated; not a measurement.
{"formula": "ScAl7N8", "space_group": "Cm", "property": "point defect", "of": {"defect": "Tm on Sc's site"}, "method": {"name": "HSE06 supercell at one k-point, with the atoms relaxed from where r²SCAN left them after a search in PBEsol, and corrected for its size, with r²SCAN's changes of energy in a larger supercell of 128 atoms, with the 4f electrons of Tm held in the core, as many as Tm³⁺ has", "program": "VASP 6.6.1, with our DFT code for the band gap and the permittivities, and pydefect 0.10.1 for the correction", "known_error": "This sort of defect wasn't checked systematically, but donors' levels deeper than 0.1 eV were 0.3 eV from measured ones on average, and anion vacancies' 0.5 eV; any level at which the 4f shell of Tm gains or loses an electron is missing, and so is any charge that needs one; it binds localised holes less deeply than our study in r²SCAN, by up to 2 eV in the widest gaps; those tests had no larger supercell and no relaxation in the hybrid."}, "notes": ["Charges from +2 to −2 were calculated, in a supercell of 64 atoms whose images lie 9.8 Å apart. There, at one mean-value k-point, away from Γ, VASP relaxed 21 defect structures with PBEsol, and then, with r²SCAN, the best at each charge that the defect held. A relaxation stops, often at its first step in the second functional, once it is predicted to gain under 4 meV more in the first or 8 meV in the second, and that gain is counted. One that runs out of steps may have up to 50 meV left. The size correction (after Kumagai and Oba) uses a static permittivity of 8.4 to 10.0 by axis.", "The 4f electrons of Tm are held in the core, so any band edge, level or trapping that they would bring is left out.", "An electron that might trap itself beside it wasn't sought. Only the nearest neighbours are listed, so longer bonds may be left out.", "The remaining notes are on the crystal's structure and ground state.", "The gap in r²SCAN is typically 20 to 30% too narrow, by our tests."], "caution": "Some of these results are doubtful; see the notes after them.", "structure": {"cell": {"a": 10.037, "b": 6.321, "c": 7.426, "beta": 132.42}, "sites": [["Sc", "2a", 0, 0, 0], ["Al", "2a", 0.0914, 0, 0.6677], ["Al", "2a", 0.5068, 0, 0.0055], ["Al", "2a", 0.5827, 0, 0.6645], ["Al", "4b", 0.2544, 0.253, 0.5017], ["Al", "4b", 0.3413, 0.2476, 0.1728], ["N", "2a", 0.2063, 0, 1.0004], ["N", "2a", 0.2828, 0, 0.6683], ["N", "2a", 0.7004, 0, 0.0034], ["N", "2a", 0.762, 0, 0.6476], ["N", "4b", 0.0329, 0.2643, 0.1804], ["N", "4b", 0.4455, 0.2523, 0.5033]], "relaxed_in": "r²SCAN", "starting_structure": "an ordered model of a disordered alloy, made by putting other elements into a structure from the Materials Project or the Crystallography Open Database and relaxing it with the learned potential PET-OMat"}, "values": {"host_band_gap_eV": 5.38, "stable_charges": [1, 0], "transition_levels": [{"charges": "+1/0", "above_valence_band_eV": 0.45, "below_conduction_band_eV": 4.93}], "capture_of_a_carrier": {"charge_before": 1, "captures": "electron", "zero_phonon_line_eV": 4.93, "relaxation_energy_eV": 0.77, "mean_phonon_energy_meV": 72, "huang_rhys_factor": 10.7, "classical_barrier_to_nonradiative_capture_eV": 5.65, "emission_peak_if_radiative_eV": 4.16, "emission_width_at_300_K_eV": 0.59}}, "ground_state": {"method": "r²SCAN", "program": "our DFT code", "energy_above_hull_meV_per_atom": 84, "magnetic_order": "none"}, "notes_on_the_results": {"notes": ["VASP then relaxed the perfect cell and six of the defect's structures in HSE06, on the same lattice. The perfect cell's atoms moved by up to 0.01 Å, which gained 0.00 eV, and the defect's structures were given the same moves beforehand. The valence-band top is the perfect cell's highest level, moved by r²SCAN's step from its k-point to the true top. The gap of 5.38 eV is HSE06's by our DFT code on r²SCAN's structure, plus the 0.03 eV by which relaxing widened it at the cell's k-point.", "With r²SCAN, VASP also relaxed the states that are stable or nearly so in a larger supercell, of 128 atoms whose images lie 11.9 Å apart, and corrected them likewise. That changed their energies by −0.01 eV at +1, +0.01 eV at 0 and +0.09 eV at −1. HSE06 wasn't run in that cell, and its energies at those charges are given the same changes.", "As the Fermi level rises through the gap, the defect's charge goes from +1 to 0. (+1/0) lies 0.45 eV above the valence-band top and 4.93 eV below the conduction-band bottom. No negative state was found to be stable in the gap (though the crossing (0/−1) lies only 0.22 eV inside the conduction band).", "Counting from the valence-band top, the study from r²SCAN's energies, in HSE06's gap of 5.35 eV on r²SCAN's structure, has (+1/0) at 0.73 eV. That study's energy at a charge of +1 isn't plain r²SCAN's, whose self-interaction tends to spread a carrier. The trapped hole's energy is taken from its orbital, as calculated in the same structure without that carrier.", "At a charge of 0, it has 4 N at 2.11 to 2.16 Å, where Sc had 4 N at 2.02 to 2.06 Å. At a charge of +1, with one unpaired electron and 70% of the atoms' spin on one N and one Tm, it has 4 N at 2.09 to 2.17 Å, where Sc had 4 N at 2.02 to 2.06 Å.", "The defect's own relaxation in HSE06 gained 0.06 eV at +1, 0.00 eV at 0, 0.00 eV at −1 and 0.02 eV at −2. With self-interaction taken out, the study in r²SCAN traps a hole 0.73 eV from the valence-band top, at a charge of +1. Methods can differ by half an eV or more on such a carrier, even on one structure.", "At a charge of +1 the defect can capture an electron from the conduction-band bottom, which frees 4.93 eV. The atoms then move, by 1.9 amu^½ Å in mass-weighted distance, and give 0.77 eV to phonons, so the emission peaks at 4.16 eV. Of that relaxation, 0.21 eV is the correction for the cell's size, mostly for the ions' polarisation beyond it. The motion and its forces are only those within the cell. By the forces that set off that motion, the phonons' mean energy is 72 meV, and so the Huang–Rhys factor is 11. That makes the band 0.55 eV wide at half its height in the cold, and 0.59 eV at 300 K. The two states' parabolas cross 5.7 eV up, which is the classical barrier to capture without light. Any error in HSE06's gap passes into these energies. Stiff modes rule the phonons' mean energy, so the Huang–Rhys factor is a lower bound. This isn't the light of a transition within Tm's own d or f shells, which wasn't calculated. In our one test, HSE06 put the emission of C in GaN 0.6 eV too low.", "These further numbers aren't settled. A state at a charge of +2 isn't counted, since a carrier is held only weakly or loosely, and a distortion that wasn't calculated might trap it. If it is counted, then by HSE06's own states, at +2, +1, 0, −1 and −2, the uncounted state at a charge of +2 misses being stable by 0.65 eV. The energy of so spread a hole depends on the cell. At its one k-point, the perfect crystal's highest filled level lies 0.02 eV below the valence-band top, and the hole gains up to 0.19 eV by exchange with itself.", "HSE06 often makes so wide a gap too narrow, by a few tenths of an eV or, in the widest, by over 2 eV, so levels may lie further from one edge or both than is given, and one just inside the true gap may be missed."]}, "run_times": {"this_property": ["Our DFT code, r²SCAN single point (16 atoms, 63 k-points): 8 s on 4 vCPUs (AMD EPYC).", "Our DFT code, HSE06 single point with band energies (16 atoms, 32 k-points, bands at 3 k-points): 47 s on 16 vCPUs (AMD EPYC).", "Our DFT code, r²SCAN single point with band energies (16 atoms, 108 k-points, bands at 4 k-points): 12 s on 4 vCPUs (AMD EPYC).", "Our DFT code, r²SCAN DFPT Γ-point phonons, permittivity and Born charges with their ground state (16 atoms, 63 k-points, 63-point k-mesh for the density and further k-points of its own for the field's response): 95 s on 16 vCPUs (Intel Xeon).", "pydefect, finite-size charge corrections, 37 runs: 1 to 3 s each on 4 vCPUs, summing to 78 s.", "Its runs, timed or not, include those on the perfect crystal, and the semilocal search for the defect's structures."]}}